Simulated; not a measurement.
{"formula": "Mg6Sb2PN", "space_group": "Fm-3m", "property": "orbital make-up of the electronic states", "method": {"name": "r²SCAN, with Löwdin's projections of the states", "program": "our DFT code", "known_error": "In our tests on 61 crystals, our DFT code and VASP agreed within 0.05 eV on a centre and 1 point on a share nine times in ten, but another choice of orbitals often changes a share by 10 to 60% of itself, and typically moves a centre by 0.1 eV, or by 0.3 for an early metal's d and 0.7 for a metal's p."}, "notes": ["Our DFT code projects the states on free atoms' orbitals, made orthogonal by Löwdin's method, and our own script averages over energy, so counts and shares are approximate.", "A shell's centre is the mean energy of the middle 80% of its filled states, over all its element's atoms, and its marks are the means around their 10% and 90% points. Its count includes its share of the bonds, so a formally empty shell has one too.", "What a shell has below the lowest energy that is counted, as in the 2s bands of N, O and F, is left out, so its count can be short.", "Energies are from the valence-band top, and states are counted down to −12 eV, or −17 for Sb 5s. A shell may have gaps between its marks, so its centre is a mean and needn't be a level. Weight in a distant band can pull a mark far out, and the centre too.", "The shares of the highest filled and the lowest empty state are means over any states that are degenerate with them. Those within 0.3 eV can differ, since a flatter band nearby can outweigh that state.", "These states are calculated without spin–orbit coupling, which would split Sb 5p.", "The remaining notes are on the crystal's structure and ground state.", "With spin–orbit coupling a gap in r²SCAN is usually too narrow, so it needn't be nearer the real one than the gap without."], "caution": "Some of these results are doubtful; see the notes after them.", "values": {"filled_shells": {"Sb 5s": {"electrons_per_atom": 1.8, "centre_eV": -8.74, "lower_mark_eV": -9.1, "upper_mark_eV": -5.7}, "Sb 5p": {"electrons_per_atom": 4.9, "centre_eV": -1.82, "lower_mark_eV": -4.6, "upper_mark_eV": -0.4}, "P 3p": {"electrons_per_atom": 5.0, "centre_eV": -2.86, "lower_mark_eV": -4.6, "upper_mark_eV": -0.7}, "N 2p": {"electrons_per_atom": 5.0, "centre_eV": -3.74, "lower_mark_eV": -4.9, "upper_mark_eV": -1.3}}, "shares_within_0.3_eV_of_the_valence_band_top_percent": {"Sb 5p": 69, "P 3p": 12, "N 2p": 11, "the rest": 8}, "shares_within_0.3_eV_of_the_conduction_band_bottom_percent": {"Sb 5p": 3, "the rest": 96}, "shares_of_the_highest_filled_state_percent": {"Sb 5p": 70, "N 2p": 16, "P 3p": 8, "the rest": 6}, "shares_of_the_lowest_empty_state_percent": {"the rest": 100}}, "structure": {"cell": {"a": 9.176}, "sites": [["Mg", "24e", 0.2693, 0, 0], ["Sb", "8c", 0.25, 0.25, 0.25], ["P", "4a", 0, 0, 0], ["N", "4b", 0.5, 0.5, 0.5]], "relaxed_in": "r²SCAN", "starting_structure": "a calculated one from the Alexandria database"}, "ground_state": {"method": "r²SCAN", "program": "our DFT code", "energy_above_hull_meV_per_atom": 65, "magnetic_order": "none"}, "notes_on_the_results": {"notes": ["The rest of the states lies in shells that aren't named, such as most elements' outer s, or in no orbital, as between the atoms. At the conduction-band bottom it is so large that the named shells are a poor description. Most metals' empty p shells aren't projected on, so their neighbours' counts and shares take in part of that weight.", "The remaining notes are on the crystal's structure and ground state.", "Without spin–orbit coupling, a narrow gap in r²SCAN of a compound of Sb, Te, Hg or Tl can be too wide as well as too narrow."]}, "run_times": {"this_property": ["Our DFT code, r²SCAN single point with density of states (10 atoms, 5×5×5 k-mesh, 11×11×11 k-mesh for the density of states): 7 s on 16 vCPUs (AMD EPYC)."]}}